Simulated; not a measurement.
{"material": "Fm-3m DyH₂(111) on P-3m1 Ta₂C(0001)", "family": "joints between two conductors", "design": {"substrate": "Ta2C", "film": "DyH2", "fit": 1}, "method": "One abrupt interface between two stoichiometric slabs in vacuum, at 0 K, with the film strained to the substrate. Indices are on the axes of each space group's standard setting. Each crystal was relaxed beforehand in r²SCAN+rVV10 in VASP. The learned potential PET-MAD ranked its faces and endings, and with D3 chose the arrangement, and but for magnetic metals and some other magnets set the film's thinning and inner displacements and each slab's far face, which DFT holds as they are. r²SCAN+rVV10 in our DFT code (PAW, 480 eV, dipole correction) relaxed up to 6 Å on each side of the interface, and the same atoms of each slab alone, for up to three pairs of endings. The values are those of the pair with the highest work of separation less the cost of its two cuts, which is the potential's less what the bare slabs gain in DFT.", "check_against_measurements": {"summary": "The works were compared with published values for 30 pairs. The 6 pairs of solid elements, whose values rest on estimated surface energies, were 0.27 J/m² off (root mean square), but the 24 of a metal on a carbide, nitride or boride, mostly measured as liquid drops and then raised by 28% (the median by which the solid metals' calculated surface energies exceed their liquids' measured surface tensions), were 1.3 J/m² too high on average, and their differences hardly beat predicting none (1.15 against 1.26 J/m²). The work functions of 41 faces, nearly all of elements, were 0.31 eV off, and 0.11 eV too low on average. Works between other compounds, and the distance, are unchecked. About a fifth of the library was added after this comparison: most of its magnets, ordered alloys and semimetals, every crystal of over 24 atoms, and those with Pr, Nd or a noble gas.", "properties": {"work of separation": {"bar": "missed, with an error in a change of 1.18 J/m², against a bar of 0.45 and 1.44 for predicting no change", "least_change_taken_as_resolved": "1.45 J/m²"}, "contact potential": {"bar": "missed, with an error in a change of 0.41 eV, against a bar of 0.30 and 0.82 for predicting no change", "least_change_taken_as_resolved": "0.45 eV"}}}, "known_limit": "Where our DFT code holds a lanthanide's 4f shell in the core, it uses pslibrary's PAW files with an added f projector. That projector was set by agreement with VASP, so a repeat in VASP isn't wholly independent.", "warnings": ["The 4f electrons of Dy are held in the core, as for a trivalent atom, by pslibrary's PAW files with an added f projector that was set by agreement with VASP.", "Nothing tests how far the two crystals would react in time, or whether this interface could be grown. Other faces, endings or oxygen contents can give very different values."], "substrate": {"formula": "Ta2C", "space_group": "P-3m1", "lattice_lengths_A": [3.103, 3.103, 4.935], "face": "(0001)", "cells_in_the_ending": 1, "outer_planes_before_relaxing": "Ta, C at 1.3 Å, Ta at 2.5 Å", "on_the_relaxed_bare_face": "each element's outermost atom lies at a depth of 0.0 Å for Ta and 1.2 Å for C", "bare_work_function_eV": 5.05}, "film": {"formula": "DyH2", "space_group": "Fm-3m", "lattice_lengths_A": [5.168, 5.168, 5.168], "face": "(111)", "cells_in_the_ending": 1, "outer_planes_before_relaxing": "H, Dy at 0.7 Å, H at 1.5 Å, H at 3.0 Å", "on_the_relaxed_bare_face": "each element's outermost atom lies at a depth of 0.0 Å for H and 1.0 Å for Dy", "note": "The lattice lengths are the unstrained crystal's, and the bare levels the strained film's.", "bare_work_function_eV": 3.04}, "fit": "3 cells of DyH₂(111) on 4 of Ta₂C(0001), with [11-2] along [11-20], in 33.3 Å² and 72 atoms; the film is strained by −2.0% and −2.0% in the plane and +0.8% along its normal", "values": {"work_of_separation_J_per_m2": 2.66, "shortest_distance_across_A": 1.96, "contact_potential_eV": -2.01}, "standard_errors": {}, "definitions": {"work_of_separation_J_per_m2": "The energy to part the interface into two relaxed slabs, with the film still strained.", "shortest_distance_across_A": "The shortest distance between an atom of the substrate and one of the film.", "contact_potential_eV": "The film's work function less the substrate's, on the bare faces that join."}, "search": ["the learned potential PET-MAD, with D3's dispersion, relaxed 32 placings, and has a work of separation of 2.88 J/m² for this one", "Ta₂C ends, before relaxing and in one cell of its face, in Ta, C at 1.3 Å, Ta at 2.5 Å", "DyH₂ ends, before relaxing and in one cell of its face, in H, Dy at 0.7 Å, H at 1.5 Å, H at 3.0 Å", "the potential has no spin, and was given Y in place of Dy"], "other_endings": [], "bonding": "shortest distance across 1.96 Å (H–Ta, the film's atom first); contacts within 1.17 times their covalent radii and 0.7 Å of both atoms' shortest: H–Ta 9.0 per nm² at 1.96–1.97 Å, Dy–Ta 9.0 per nm² at 3.43–3.44 Å", "structure": {"cell_A": [[6.205, 0.0, 0.0], [-3.103, 5.374, 0.0], [0.0, 0.0, 38.4]], "symbols": "Ta C Ta Ta C Ta Ta C Ta Ta C Ta Ta C Ta Ta C Ta Ta C Ta Ta C Ta Ta C Ta Ta C Ta Ta C Ta Ta C Ta H Dy H H Dy H H Dy H H Dy H H Dy H H Dy H H Dy H H Dy H H Dy H H Dy H H Dy H H Dy H", "substrate_atoms": 36, "positions_from_the_learned_potential_A": [[1.55, 0.9, 6.61], [0.0, 0.0, 7.88], [0.01, 1.8, 9.13], [1.55, 0.9, 11.54], [0.0, 0.0, 12.79], [0.0, 1.79, 14.05], [1.55, 0.89, 16.47], [-0.01, 0.03, 17.71], [0.05, 1.89, 18.97], [0.0, 3.59, 6.61], [-1.55, 2.69, 7.88], [-1.55, 4.48, 9.13], [0.0, 3.58, 11.54], [-1.55, 2.69, 12.79], [-1.55, 4.48, 14.05], [-0.01, 3.58, 16.46], [-1.55, 2.68, 17.72], [-1.66, 4.46, 18.97], [4.66, 0.9, 6.61], [3.11, 0.0, 7.88], [3.11, 1.8, 9.13], [4.65, 0.9, 11.54], [3.1, -0.0, 12.79], [3.1, 1.79, 14.05], [4.66, 0.9, 16.46], [-0.02, 5.34, 17.71], [3.16, 1.69, 18.97], [3.1, 3.59, 6.61], [1.56, 2.69, 7.88], [1.56, 4.48, 9.13], [3.1, 3.58, 11.54], [1.55, 2.69, 12.79], [1.55, 4.48, 14.05], [3.11, 3.57, 16.46], [1.59, 2.68, 17.71], [1.56, 4.47, 18.89], [1.56, 4.47, 31.79], [-0.51, 0.88, 30.83], [3.63, 0.88, 30.11], [5.69, 0.88, 28.64], [3.63, 0.88, 27.83], [1.56, 4.46, 27.06], [3.62, 0.89, 25.59], [1.56, 4.47, 24.83], [5.69, 0.88, 24.04], [1.56, 4.47, 22.66], [5.64, 0.8, 21.76], [3.5, 1.11, 20.79], [1.56, 0.88, 31.79], [2.59, 2.67, 30.83], [0.52, 2.67, 30.11], [2.59, 2.67, 28.64], [0.52, 2.67, 27.83], [1.56, 0.88, 27.06], [0.52, 2.67, 25.59], [1.56, 0.88, 24.8], [2.59, 2.68, 24.04], [1.56, 0.89, 22.56], [2.54, 2.76, 21.76], [0.39, 2.46, 20.79], [4.66, 2.68, 31.79], [-0.51, 4.46, 30.83], [3.63, 4.46, 30.11], [-0.51, 4.47, 28.64], [3.63, 4.46, 27.83], [4.66, 2.67, 27.06], [-2.57, 4.47, 25.59], [4.66, 2.67, 24.8], [-0.51, 4.47, 24.04], [4.66, 2.68, 22.57], [-0.41, 4.46, 21.76], [-2.33, 4.47, 20.79]], "relaxed_positions_A": [[1.55, 0.9, 6.61], [0.0, 0.0, 7.88], [0.01, 1.8, 9.13], [1.55, 0.9, 11.54], [0.0, 0.0, 12.79], [0.0, 1.79, 14.05], [1.55, 0.9, 16.5], [-0.02, 0.03, 17.73], [0.05, 1.88, 19.0], [0.0, 3.59, 6.61], [-1.55, 2.69, 7.88], [-1.55, 4.48, 9.13], [0.0, 3.58, 11.54], [-1.55, 2.69, 12.79], [-1.55, 4.48, 14.05], [-0.01, 3.58, 16.49], [-1.55, 2.69, 17.74], [-1.67, 4.48, 19.0], [4.66, 0.9, 6.61], [3.11, 0.0, 7.88], [3.11, 1.8, 9.13], [4.65, 0.9, 11.54], [3.1, 0.0, 12.79], [3.1, 1.79, 14.05], [4.65, 0.9, 16.49], [-0.02, 5.35, 17.73], [3.16, 1.7, 19.0], [3.1, 3.59, 6.61], [1.56, 2.69, 7.88], [1.56, 4.48, 9.13], [3.1, 3.58, 11.54], [1.55, 2.69, 12.79], [1.55, 4.48, 14.05], [3.1, 3.58, 16.49], [1.58, 2.69, 17.73], [1.55, 4.48, 18.95], [1.55, 4.47, 31.76], [-0.51, 0.88, 30.81], [3.62, 0.88, 30.08], [5.69, 0.89, 28.61], [3.62, 0.88, 27.81], [1.55, 4.47, 27.04], [3.62, 0.89, 25.59], [1.55, 4.47, 24.85], [5.68, 0.88, 24.03], [1.55, 4.47, 22.66], [5.62, 0.79, 21.77], [3.48, 1.12, 20.85], [1.55, 0.89, 31.76], [2.59, 2.67, 30.81], [0.52, 2.67, 30.08], [2.59, 2.68, 28.61], [0.52, 2.68, 27.81], [1.55, 0.88, 27.04], [0.51, 2.67, 25.59], [1.56, 0.88, 24.79], [2.58, 2.68, 24.03], [1.55, 0.89, 22.55], [2.54, 2.78, 21.77], [0.38, 2.45, 20.85], [4.65, 2.68, 31.76], [-0.51, 4.47, 30.81], [3.62, 4.47, 30.08], [-0.52, 4.47, 28.61], [3.62, 4.47, 27.81], [4.65, 2.68, 27.04], [-2.58, 4.47, 25.59], [4.65, 2.68, 24.79], [-0.51, 4.47, 24.03], [4.65, 2.68, 22.56], [-0.41, 4.45, 21.78], [-2.32, 4.48, 20.85]], "largest_force_eV_per_A": 0.016}, "run_times": ["structure search with the learned potential PET-MAD and D3 (72 atoms): 143 s on 16 vCPUs (AMD EPYC).", "r²SCAN+rVV10 relaxation of a slab in our DFT code, 3 runs (36 to 72 atoms): 30 to 128 s each on 16 vCPUs (AMD EPYC, Intel Xeon).", "r²SCAN+rVV10 single point of a slab in our DFT code, 3 runs (36 to 72 atoms): 15 to 114 s each on 16 vCPUs (AMD EPYC, Intel Xeon)."]}